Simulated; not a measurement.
{"formula": "HfSn", "space_group": "P2_13", "property": "electron–phonon coupling and superconductivity", "method": {"name": "An attempt at harmonic phonons and their coupling to the electrons by linear response in r²SCAN, without spin–orbit coupling, and then at the isotropic Eliashberg equations, with an assumed μ* of 0.13, the conventional value (arXiv:cond-mat/9604124), which we take at the phonons' root mean square energy", "program": "dft", "known_error": "In our tests, several metals that have been made had an imaginary phonon in PBEsol, and of the 48 that didn't, three had one in r²SCAN."}, "notes": ["The DFT code relaxed the crystal again in r²SCAN, where its volume is the same. Linear response gave its harmonic phonons and their coupling to the electrons, on a mesh that stands for a supercell 17 Å wide. The electrons' smearing of 0.4 eV, with which the phonons were calculated, can hide a weak charge-density wave. For the sums over the Fermi surface, the phonons and their coupling were interpolated onto a much denser mesh."], "caution": "Some of these results are doubtful; see the notes after them.", "structure": {"cell": {"a": 5.643}, "sites": [["Hf", "4a", 0.107, 0.107, 0.107], ["Sn", "4a", 0.4066, 0.4066, 0.4066]], "relaxed_in": "r²SCAN", "starting_structure": "a measured one from the Crystallography Open Database"}, "values": {"electron_phonon_coupling_lambda": null, "superconducting_temperature_K": null}, "ground_state": {"method": "r²SCAN", "program": "dft", "energy_above_hull_meV_per_atom": 98, "magnetic_order": "none"}, "notes_on_the_results": {"notes": ["No value is given. Its phonons are real at the calculated wavevectors but come out imaginary between them, as they do in a crystal that is nearly unstable, or on a mesh that is too coarse. There were 2 runs, in which the phonons' mesh, the k-points and the Fermi surface's mesh stood for supercells of the following widths. At 11, 34 and 90 Å, some phonons came out imaginary between the calculated wavevectors. At 17, 34 and 102 Å, some phonons came out imaginary between the calculated wavevectors, and λ was 1.44. No larger mesh was tried, by our limits on a calculation's memory and time.", "The run's numbers follow all the same. They may be far off.", "Coupling: λ = 1.44, with 0.96 states per eV per atom at r²SCAN's Fermi level. The density of states is averaged over much less than 0.1 eV, and a mean over that range differs from it. The phonons that couple have a logarithmic mean of 6.1 meV and a root mean square of 9.6 meV, so λ⟨ω²⟩ = 132 meV². That product goes inversely as the mass of the atoms that move, so it weighs light atoms most, and compares the strength of scattering only between crystals of like masses. The highest phonon is 23.7 meV.", "Phonons under 7.5 meV give half of λ. By wavevector, the 40% of the zone that couples most strongly gives half. The three lowest of the 24 branches give 45%. By the atoms that move, Hf gives 0.79 and Sn gives 0.65.", "Transition: the isotropic Eliashberg equations give 8.1 K with an assumed repulsion of μ* = 0.13 at the phonons' root mean square energy, 9.4 K with 0.10 and 7.0 K with 0.16. McMillan's formula gives 7.0 K, and Allen and Dynes's 7.9 K.", "The anisotropic equations, which let the gap vary over the Fermi surface as it can in a clean crystal, and follow the density of states away from the Fermi level, give 8.4 K. At a quarter of that temperature, the middle 90% of the states at the Fermi level have gaps of 1.39 to 1.70 meV, a spread of 20% of their mean.", "The coupling makes the electrons 1 + λ = 2.44 times as heavy, and with that their heat capacity over the temperature is γ = 10.99 mJ/(mol K²) per formula unit. The bands alone give a plasma energy of E = 3.3 eV and a Fermi speed of v = 0.31 × 10⁶ m/s, in the mean over directions. Without defects, the London penetration depth is then ħc√(1 + λ)/E = 93 nm. Mitrović's fit gives a superconducting gap of Δ = 1.54 meV for the isotropic transition, and so a coherence length of ħv/(πΔ(1 + λ)) = 17.6 nm.", "With an eighth of the points on the mesh for the Fermi surface, λ comes out 4% higher, and the transition 0.1 K lower. The full mesh's density of states is within 3% of the converged one. These numbers are from the run at 17, 34 and 102 Å. The usual correction of the interpolated phonons, from a finer mesh of k-points, couldn't be had, so they are interpolated plainly, which can put λ a fifth or more off.", "Its λ is over 1.3, and one so large is often overstated. In our test, three compounds with one got about two to four times the λ that measurements give. Spin fluctuations are left out, and if they are strong here they would lower the transition, or remove it."]}, "run_times": {"this_property": ["r²SCAN single point, 2 runs (8 atoms): 6 s (54 k-points) and 15 s (500 k-points) on 4 vCPUs (AMD EPYC).", "r²SCAN relaxation (8 atoms, 250 k-points, 3 steps): 14 s on 4 vCPUs (AMD EPYC).", "r²SCAN DFPT electron–phonon coupling with its ground state, Boltzmann resistivity and Eliashberg equations, completed despite an imaginary phonon (8 atoms, 6×6×6 k-mesh, 2×2×2 q-mesh, 16×16×16 fine k- and q-mesh): 21 min on 60 vCPUs (Intel Xeon).", "r²SCAN DFPT electron–phonon coupling with its ground state, Boltzmann resistivity and Eliashberg equations (8 atoms, 6×6×6 k-mesh, 3×3×3 q-mesh, 18×18×18 fine k- and q-mesh): 11 min on 60 vCPUs (Intel Xeon).", "Together these used 32 vCPU-hours."]}}